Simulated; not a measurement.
{"material": "amorphous Si₇₆La₂₄ oxynitride with 18% N", "nominal_atomic_percent": {"La": 8.81, "N": 11.39, "O": 51.91, "Si": 27.89}, "how_its_cells_were_made": "The learned potential PET-MAD-S 1.6 cooled 6 melts of about 99 atoms (starting temperature 3800 to 4300 K) at 83 to 96 K/ps, with its pressure corrected to DFT's, to 45% of their starting temperature, and then to 300 K in a few ps. VASP, in r²SCAN+rVV10 without spin, then relaxed each glass's atoms and volume at 0 K. Springs kept the hot anions from pairing. So fast a quench leaves more disorder than a real glass has, and the composition may really crystallise or unmix.", "cell": "Number 3 of 6. One cell's values scatter about the glass's.", "atoms_in_the_cell": {"La": 8, "N": 12, "O": 52, "Si": 29}, "structure": {"method": "A learned potential's quench, last relaxed in r²SCAN+rVV10 by our DFT code.", "cubic_cell_side_angstrom": 11.103, "positions_angstrom": {"La": [[3.6, 5.06, 2.77], [6.55, 6.76, 10.79], [8.61, 6.68, 6.62], [10.6, 9.86, 5.24], [6.62, 1.51, 3.29], [2.93, 8.63, 10.49], [5.4, 8.65, 4.29], [9.61, 10.09, 9.34]], "N": [[10.57, 5.45, 5.62], [11.0, 0.66, 7.65], [2.19, 6.35, 1.06], [9.83, 10.06, 0.67], [6.12, 11.01, 10.77], [9.18, 7.86, 10.42], [9.9, 7.79, 4.29], [4.31, 5.37, 7.46], [2.81, 5.03, 9.74], [2.34, 7.38, 8.27], [9.22, 5.59, 8.84], [8.64, 2.96, 3.3]], "O": [[6.51, 10.07, 5.66], [5.5, 3.51, 2.84], [3.49, 9.75, 3.8], [0.72, 2.97, 5.99], [5.38, 8.53, 0.69], [8.82, 5.67, 2.99], [4.03, 6.57, 4.81], [5.51, 4.47, 9.65], [5.21, 0.79, 8.22], [1.16, 6.6, 3.48], [2.61, 0.46, 8.34], [1.22, 3.83, 0.32], [7.32, 7.28, 4.4], [10.79, 7.57, 1.5], [0.37, 6.19, 10.26], [4.28, 4.11, 5.11], [6.42, 3.37, 7.49], [9.85, 1.41, 5.28], [0.86, 10.07, 9.6], [2.07, 5.17, 6.03], [3.76, 10.45, 1.17], [6.13, 2.37, 0.68], [1.87, 8.84, 1.94], [0.32, 4.34, 8.0], [7.53, 1.82, 9.47], [1.23, 9.61, 7.12], [2.9, 2.32, 4.07], [5.44, 5.63, 1.4], [4.39, 9.64, 9.23], [3.74, 2.51, 9.43], [10.7, 7.76, 8.18], [8.32, 8.03, 1.95], [4.18, 3.74, 0.66], [4.54, 7.01, 9.66], [9.68, 0.48, 2.97], [7.7, 0.99, 6.98], [5.28, 1.58, 5.01], [9.01, 3.14, 7.69], [6.81, 6.04, 7.84], [10.05, 4.13, 1.32], [10.18, 3.18, 9.98], [3.47, 2.3, 6.77], [10.82, 1.57, 0.79], [1.77, 0.3, 2.66], [7.49, 4.36, 1.13], [6.1, 10.44, 2.43], [6.97, 10.03, 8.4], [8.3, 1.12, 0.82], [8.87, 9.64, 6.79], [0.85, 7.73, 5.81], [0.34, 2.39, 3.38], [1.14, 0.65, 5.19]], "Si": [[1.19, 7.32, 1.99], [1.61, 5.36, 10.91], [9.55, 8.43, 0.89], [10.15, 6.78, 9.52], [1.58, 1.43, 3.8], [0.62, 4.53, 6.42], [8.71, 4.25, 2.22], [1.2, 10.85, 8.22], [7.62, 2.33, 7.9], [9.72, 0.46, 1.3], [9.88, 1.98, 3.72], [7.45, 10.48, 6.86], [3.47, 6.24, 8.7], [8.57, 7.21, 3.37], [9.94, 4.1, 8.67], [3.68, 5.42, 5.9], [0.09, 1.53, 6.25], [5.84, 3.95, 1.31], [2.77, 10.12, 2.45], [5.61, 10.61, 9.17], [10.85, 3.14, 0.34], [1.11, 7.99, 7.42], [4.0, 3.9, 10.17], [3.77, 1.54, 8.16], [0.06, 6.74, 4.73], [4.04, 2.5, 5.27], [5.42, 10.11, 1.01], [5.83, 4.8, 8.03], [7.02, 1.36, 10.94]]}}, "density": {"method": "The volume that VASP's r²SCAN+rVV10 gave after the learned potential's quench.", "known_error": "It was 4% from the measured density (root mean square) in 45 oxide glasses and dense films.", "g_per_cm3": 3.55}, "thermal_conductivity": {"method": "Calculated by the harmonic theory of Allen and Feldman, in r²SCAN+rVV10 without spin, by our plane-wave PAW DFT code. That relaxed the cell's atoms again at its volume, to 0.003 eV/Å, and found its force constants by perturbation theory, at 500 eV and Γ. They were interpolated to 4×4×4 wavevectors, with the long-ranged forces of the Born charges. A mode's diffusivity sums its couplings to the others by the heat flux, and we gave that sum's delta function a Gaussian's standard deviation of 1.4 meV, which is four spacings of the lower half of the modes. The modes have Bose–Einstein statistics, and the structure is frozen at every temperature. Anharmonicity, the long free paths of sound waves, any electrons' heat and a film's interfaces are left out.", "known_error": "It usually reads low, and it failed its check on films. For about 55 bulk oxide glasses at room temperature, it gave a median 0.8 of the measured value, and 0.65 to 1.1 for eight in ten. About a quarter of those were measured as diffusivities, which we multiplied by our own heat capacities. For 19 oxide and nitride films the median was 0.8 too, but that range was 0.5 to 1.6, and it predicted the changes between one laboratory's films no better than assuming none. In–Zn and In–Ga–Zn oxides read 0.45 to 0.75, and no oxide of Hf or Zr could be checked. Other temperatures are nearly unchecked, and the cold values can be much lower still, as Si₃N₄'s was at 100 K.", "at_300_k_w_per_m_k": 0.827, "along_x_y_and_z_at_300_k_w_per_m_k": [0.743, 0.923, 0.816], "by_temperature_w_per_m_k": {"100 K": 0.398, "150 K": 0.562, "200 K": 0.679, "250 K": 0.764, "300 K": 0.827, "400 K": 0.914, "500 K": 0.967, "600 K": 1.0}}, "dielectric_response": {"method": "Perturbation theory in r²SCAN+rVV10 by our DFT code, on a shifted 2×2×2 mesh, with the ions' part from the harmonic modes at Γ. One soft mode can dominate that part in a cell.", "known_error": "These weren't themselves checked against measurements. In 356 oxide cells both constants were a median 2% above those of a method in VASP, whose static constant erred by about 25% against measured oxides. That one was 1.6 to 1.8 times too high for five of nine films with much La or Zr, and only 0.4 to 0.6 of the four highest measured constants, those of Nb₂O₅, SrTa₂O₆, LaLuO₃ and a bismuth borate.", "electronic_dielectric_constant": 3.01, "static_dielectric_constant": 9.34, "mean_born_charges_e": {"La": 3.88, "N": -2.25, "O": -1.92, "Si": 3.3}}, "run_times": ["r²SCAN+rVV10 relaxation, perturbation theory with a field and Allen–Feldman sums in our DFT code (101 atoms): 452 s on 16 vCPUs (AMD EPYC)."]}